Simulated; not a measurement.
{"formula": "Ta3W3Mo2", "space_group": "Immm", "property": "Bader charges", "method": {"name": "r²SCAN, with Bader's analysis of the density", "program": "our DFT code", "known_error": "In our tests on over 100 crystals, our DFT code's and VASP's mean charges of an element differed by 0.01 e in the median, and by about 0.3 e at most, in perchlorates, where our DFT code's match a calculation with all the electrons."}, "notes": ["Sites are numbered by element in the order of the structure's list, and are given only where an element's atoms differ by 0.05 e or more.", "A Bader charge is not an oxidation state: in a salt it's usually smaller, and in an alloy it also counts how the atoms share the space.", "Our own script averages the atoms' charges, and gives any maximum of the density on a bond between two like atoms of a non-metal or metalloid to those atoms.", "Electrons between the atoms, as in an electride, count as an atom's unless the density has a maximum there.", "The values leave out spin–orbit coupling."], "structure": {"cell": {"a": 3.202, "b": 4.552, "c": 18.103}, "sites": [["Ta", "2a", 0, 0, 0], ["Ta", "4j", 0.5, 0, 0.3747], ["W", "2c", 0.5, 0.5, 0], ["W", "4j", 0.5, 0, 0.1284], ["Mo", "4i", 0, 0, 0.2479]], "relaxed_in": "r²SCAN", "starting_structure": "a calculated one from the Alexandria database"}, "values": {"mean_charges_e": {"Ta": 0.69, "W": -0.62, "Mo": -0.11}, "charges_of_unlike_sites_e": {"W1": -0.71, "W2": -0.58}, "mean_basin_volumes_Å3": {"Ta": 14.7, "W": 18.5, "Mo": 16.2}}, "ground_state": {"method": "r²SCAN", "program": "our DFT code", "energy_above_hull_meV_per_atom": 37, "magnetic_order": "none"}, "run_times": {"this_property": ["Our DFT code, r²SCAN single point with Bader charges (8 atoms, 640 k-points): 59 s on 4 vCPUs (AMD EPYC)."]}}